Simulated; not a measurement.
{"formula": "P4O10", "space_group": "R3c", "property": "a structure, formation energy and energy above competing phases from up to four learned potentials", "method": {"name": "a look by learned potentials, starting from the crystal as relaxed in r²SCAN+rVV10", "program": "UPET 0.3.1; MACE 0.3.16; ASE 3.30", "run_in": "the learned potential PET-MAD", "as_run": ["Learned potentials relaxed the crystal again, with its symmetry kept, so the structure and all values here come from their relaxations and not from DFT's. They give no moments and no gap. This is PET-MAD's structure."], "in_general": "Up to four learned potentials, and not DFT, relax the crystal, its elements and its likeliest competing phases: PET-MAD 1.6 and PET-OMATPES, which learned r²SCAN, and PET-OMat and MACE-MPA-0, which learned PBE. The first that suits it gives the values. None has dispersion or tells magnetic orders apart. For nine in ten dense, nonmagnetic crystals, volume was within 1% of r²SCAN's, and energy above competing phases within 25 meV per atom. ASE relaxes each structure, and our own scripts compare their energies. A gas is taken as a solid, with a fixed correction to r²SCAN's gas in the potentials that learned that functional.", "caveats": ["This crystal's bonds form no network in three dimensions. If its parts are held together only weakly, the volume can be far off, since the energy then changes little with the gaps between them and no potential has dispersion."]}, "notes": ["potential | learned from | space group | volume (Å³ per atom) | formation energy (eV per atom) | height above the lowest mixture (meV per atom) | height above the formula's lowest other listed structure (meV per atom)", "Fixed settings of the potentials' relaxations of a crystal and its competing phases, unless a run says otherwise: BFGS moves the atoms and the cell together, in steps of up to 0.15 Å, until the forces are under 0.003 eV/Å or ten energies in a row lie within 0.04 meV per atom. It stops after 300 steps, or fewer in a cell of over 20 atoms, and has then settled only if its energy moved by under 2 meV per atom in the last fifth of those steps.", "Its formula, as written here, counts as 2 formula units."], "caution": "Some of these results are doubtful; see the notes after them.", "structure": {"cell": {"a": 9.924, "c": 13.397}, "sites": [["P", "6a", 0, 0, 0], ["P", "18b", 0.0054, 0.1658, 0.1714], ["O", "6a", 0, 0, 0.3927], ["O", "18b", 0.0071, 0.1485, 0.0525], ["O", "18b", 0.0098, 0.3047, 0.2073], ["O", "18b", 0.1475, 0.005, 0.7043]], "relaxed_in": "r²SCAN+rVV10", "starting_structure": "a measured one from the Crystallography Open Database"}, "values": {"volume_in_a_learned_potential_at_its_own_relaxed_structure_in_Å³_per_atom": 15.21, "formation_energy_in_a_learned_potential_at_its_own_relaxed_structures_in_eV_per_atom": -2.074, "energy_above_competing_phases_in_a_learned_potential_at_its_own_relaxed_structures_in_meV_per_atom": 35}, "notes_on_the_results": {"notes": ["Learned potentials relaxed the crystal again, with its symmetry kept, so the structure and all values here come from their relaxations and not from DFT's. They give no moments and no gap. This is PET-MAD's structure.", "Relaxed P₄O₁₀ (its formula unit is taken as P₂O₅): space group R3c, 28 atoms in the primitive cell, 15.21 Å³ per atom, 2.21 g/cm³", "{\"group\": \"R3c\", \"cell\": {\"a\": 10.424, \"c\": 13.579}, \"sites\": [[\"P\", \"6a\", 0, 0, 0], [\"P\", \"18b\", 0.0264, 0.1671, 0.169], [\"O\", \"6a\", 0, 0, 0.3941], [\"O\", \"18b\", 0.0254, 0.1493, 0.0517], [\"O\", \"18b\", 0.0477, 0.3067, 0.2041], [\"O\", \"18b\", 0.1485, 0.0235, 0.7017]]}", "Neighbours: P1 has 4 O (1 at 1.44 and 3 at 1.60 Å). P2 has 4 O (1 at 1.44 and 3 at 1.60 Å). O1 has 1 P at 1.44 Å. O2 has 2 P at 1.60 Å (122° apart). O3 has 1 P at 1.44 Å. O4 has 2 P at 1.60 Å (122° apart).", "The strongest bonds, judged by their lengths, form separate P₄O₁₀ groups, and the shortest contact between those is O–O at 2.94 Å.", "PET-MAD | r²SCAN | R3c | 15.21 | −2.074 | −208 | 35", "PET-OMATPES | r²SCAN | R3c | 14.46 | −2.065 | −196 | 66", "PET-OMat | PBE | R3c | 16.37 | −1.935 | −190 | 17", "MACE-MPA-0 | PBE | R3c | 18.08 | −1.886 | −197 | −2", "Each potential's energies are on its own scale. It relaxed the elements too, and the listed phases that were likeliest to compete: 2 compounds of other formulas and 3 other structures of this formula. In PET-MAD the energy above these competing phases is 35 meV per atom, which is the height above the lowest other listed structure.", "In PET-MAD, PET-OMATPES and PET-OMat, the lowest mixture is 93% P₄O₉ (from the Materials Project, space group R-3c) and 7% elemental O (based on a solid in space group C2/m), by atoms. In MACE-MPA-0, it is 93% P₄O₉ (from the Materials Project, space group R-3c) and 7% elemental O (based on a solid in space group Cmmm, relaxed from C2/m), by atoms. In PET-MAD and PET-OMATPES, the formula's lowest other listed structure is P₂O₅ (from the Materials Project, space group Pnma). In PET-OMat and MACE-MPA-0, it is P₂O₅ (from the Materials Project, space group Fdd2).", "The two that learned r²SCAN differ by 5% in volume, so the structure above is doubtful, and the other's may be the nearer to r²SCAN's own. This crystal's bonds form no network in three dimensions. If its parts are held together only weakly, the volume can be far off, since the energy then changes little with the gaps between them and no potential has dispersion.", "Relaxing the crystal took 29 steps in PET-MAD, 214 steps in PET-OMATPES (from PET-MAD's result), 35 steps in PET-OMat and 52 steps in MACE-MPA-0."], "on_the_method": {"caveats": ["The two that learned r²SCAN differ by 5% in volume, so the structure above is doubtful, and the other's may be the nearer to r²SCAN's own."]}}, "run_times": {"this_calculation": ["The learned potentials MACE-MPA-0, PET-MAD, PET-OMat and PET-OMATPES, relaxation in each, 10 runs: from 22 s (4 atoms) to 2.3 min (28 atoms) on 4 vCPUs, summing to 12 min."]}}